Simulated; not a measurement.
{"formula": "LaPtGa6", "space_group": "P4/mmm", "property": "orbital make-up of the electronic states", "method": {"name": "r²SCAN, with Löwdin's projections of the states", "program": "our DFT code", "known_error": "In our tests on 61 crystals, our DFT code and VASP agreed within 0.05 eV on a centre and 1 point on a share nine times in ten, but another choice of orbitals often changes a share by 10 to 60% of itself, and typically moves a centre by 0.1 eV, or by 0.3 for an early metal's d and 0.7 for a metal's p."}, "notes": ["Our DFT code projects the states on free atoms' orbitals, made orthogonal by Löwdin's method, and our own script averages over energy, so counts and shares are approximate.", "A shell's centre is the mean energy of the middle 80% of its filled states, over all its element's atoms, and its marks are the means around their 10% and 90% points. Its count includes its share of the bonds, so a formally empty shell has one too.", "Energies are from the Fermi level, and states are counted down to −12 eV, or −17 for La 5d, Ga 4s and Ga 4p. A shell may have gaps between its marks, so its centre is a mean and needn't be a level. Weight in a distant band can pull a mark far out, and the centre too.", "Densities of states are of both spins, and are converged to about 5%, except beside narrow peaks and in dips. Those at the Fermi level are averaged over about 0.1 eV, so beside a steep edge they take in its tail.", "The rest of the states lies in shells that aren't named, such as most elements' outer s, or in no orbital, as between the atoms. Most metals' empty p shells aren't projected on, so their neighbours' counts and shares take in part of that weight.", "The d shell of La is wide enough to take in part of the neighbours' states, so its weight in the filled states and at the Fermi level can be too high.", "The f shell of La is empty in the free atom, so its count is mixed in from other states, and its weight in the filled states and at the Fermi level depends much on the projection.", "These states are calculated without spin–orbit coupling, which would split Pt 5d."], "values": {"filled_shells": {"La 5d": {"electrons_per_atom": 2.1, "centre_eV": -2.77, "lower_mark_eV": -7.6, "upper_mark_eV": -0.5}, "La 4f": {"electrons_per_atom": 0.2, "centre_eV": -1.33, "lower_mark_eV": -4.6, "upper_mark_eV": -0.1}, "Pt 5d": {"electrons_per_atom": 8.9, "centre_eV": -4.11, "lower_mark_eV": -6.0, "upper_mark_eV": -2.2}, "Ga 4s": {"electrons_per_atom": 1.0, "centre_eV": -6.92, "lower_mark_eV": -10.0, "upper_mark_eV": -2.4}, "Ga 4p": {"electrons_per_atom": 2.1, "centre_eV": -3.71, "lower_mark_eV": -8.5, "upper_mark_eV": -0.8}}, "states_at_the_fermi_level_per_eV_per_atom": 0.3, "mean_states_per_eV_per_atom_in_ranges_from_the_fermi_level": {"−1.5 to 0 eV": 0.35, "−0.3 to 0 eV": 0.34, "0 to 0.3 eV": 0.26, "0 to 1.5 eV": 0.29}, "shares_at_the_fermi_level_percent": {"Ga 4p": 55, "La 5d": 15, "Ga 4s": 15, "La 4f": 7, "Pt 5d": 4, "the rest": 4}, "states_at_the_fermi_level_per_eV_per_atom_of_its_element": {"La 5d": 0.36, "La 4f": 0.16, "Pt 5d": 0.1, "Ga 4s": 0.059, "Ga 4p": 0.22}}, "structure": {"cell": {"a": 4.373, "c": 7.955}, "sites": [["La", "1a", 0, 0, 0], ["Pt", "1b", 0, 0, 0.5], ["Ga", "2h", 0.5, 0.5, 0.1521], ["Ga", "4i", 0, 0.5, 0.3294]], "relaxed_in": "r²SCAN", "starting_structure": "a calculated one from the Alexandria database"}, "ground_state": {"method": "r²SCAN", "program": "our DFT code", "energy_above_hull_meV_per_atom": 0, "magnetic_order": "none"}, "notes_on_the_results": {"notes": ["Within 1.5 eV of the Fermi level the density of states, per eV and atom and averaged over about 0.1 eV, is highest (0.61) at the upper end of that range. Within 1.5 eV of the Fermi level it is lowest (0.20) at +0.45 eV."]}, "run_times": {"this_property": ["Our DFT code, r²SCAN single point with density of states (8 atoms, 320 k-points, 2,025-point k-mesh for the density of states): 12 s on 16 vCPUs (AMD EPYC)."]}}